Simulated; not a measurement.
{"material": "amorphous SiO₂/largely crystalline HfO₂ with an oxide layer of 75% Ti and 25% Nb", "family": "dipole layers between amorphous silica and largely crystalline hafnia", "design": {"dopant": "Ti", "codopant": "Nb", "share": 25}, "added_cations_1e14_per_cm2": {"Nb": 1.81, "Ti": 5.44}, "method": "Learned potentials made this structure. NEP89 quenched the two films, and PET-MAD relaxed them, and then, with every mass set to 25 u, melted the middle of the stack at 5000 K, held it at 3200 K for 4.5 ps, cooled it to 1400 K in 9 ps and then to 100 K, and relaxed it. r²SCAN at 500 eV (PAW, Γ point, dipole correction) then relaxed it for up to 12 steps, towards 0.12 eV/Å. Atoms tagged 0 stayed where the potentials put them, and those tagged 2 moved as one body. The undoped stacks' and crystalline oxides' values were calculated beforehand in the DFT code, with the same PAW files. A threshold shift is the vacuum step of a blank, which is the same stack with a layer of HfO₂, less this stack's.", "check_against_measurements": "This method missed its check: for six elements, differences between mean shifts were 0.32 V off, where 0.25 was allowed and predicting no change gives 0.44. That supports a large change's direction, and not its size. The other quantities are unchecked. No measured shift was compared for Nb. Measured with Ti alone, in other stacks: about +0.25 V for 1 nm of its oxide (Maeng et al., Applied Physics Letters 96, 082905, 2010).", "limits": "There is no silicon channel, gate metal or fixed charge, and the layer was put at the interface by hand. The potentials have no explicit long-range electrostatics. PET-MAD's energies favour large dipoles more than r²SCAN's do, so it probably exaggerates differences between layers. The slab's free faces can set its gap. The melt's height is fixed by an assumed volume for each oxide, which the added thickness mostly repeats.", "note": "This is one small glass. Its step scatters from glass to glass by 0.6 to 1.2 V, depending on the layer, so only the mean of many is a prediction. A state's shares are as the DFT code divides it among the atoms, and another division would give other shares.", "zero_of_the_shifts": "The blank only adds HfO₂ to HfO₂, which should shift nothing, yet its vacuum step lies 0.26 ± 0.05 V from that of the stack with no layer, for an unknown cause. So the zero of these shifts is unsure by about that much, and those from the blank were mostly more negative than the measured ones. This layer's mean shift is negative from the blank and positive from the stack with no layer, so the calculation doesn't show which way it moves a threshold.", "threshold_shift_of_all_cells_V": {"mean": -0.107, "standard_error": 0.066, "cells": 125, "mean_from_the_stack_with_no_layer": 0.155}, "r2SCAN": {"vacuum_step_hafnia_less_silica_eV": -1.536, "slab_gap_eV": 3.497, "highest_filled_state_shares": {"O": 0.94, "Si": 0.0, "Hf": 0.02, "Ti": 0.03, "Nb": 0.0}, "lowest_empty_state_shares": {"O": 0.3, "Si": 0.0, "Hf": 0.05, "Ti": 0.04, "Nb": 0.61}, "threshold_shift_V": -0.286, "largest_force_left_eV_per_angstrom": 0.053, "dopants": {"Nb": {"effective_coordination_number": 4.98, "oxygen_bond_angstrom": 1.943, "share_of_its_oxygens_on_Si": 0.0, "share_of_its_oxygens_on_Hf": 0.56}, "Ti": {"effective_coordination_number": 4.3, "oxygen_bond_angstrom": 1.865, "share_of_its_oxygens_on_Si": 0.36, "share_of_its_oxygens_on_Hf": 0.36}}, "Si_O_Si_bridges": 44, "oxygens_on_one_Si": 8, "O_O_bonds": 0}, "structure_from_the_learned_potentials": {"cell_angstrom": [10.5, 10.5, 29.0], "elements": "O O Si O O O O O O Si Si Si Si O O Si O Si O O O Si Si O O Si O O Si O O O O Si O Si Si O O Si O O O O O O O O Si O O O Si O O O O Si Si Si Si O Si Si O O O O O Si O O Hf O O Hf O Hf Hf O O O Hf Hf O O Hf O Hf O Hf O O O Hf O Hf O O O O O Hf O O O O O O O O O O O O O O O O Hf O O Hf Hf O O O Hf O O Hf Hf O O O Hf O O Hf Hf O Hf Hf Hf O O Ti O O O Ti Ti O O Ti O O O O Nb Ti Nb O O O Ti O O O", "tags": "1100100101001000111011101110101010011110011010010110010101100001001110102121212121212111222222121111122122221112111121111112112222112222122121221111111111111111111111111", "positions_angstrom": [[7.568, 1.377, 11.568], [4.45, 8.543, 9.827], [0.344, 5.976, 6.14], [9.718, 9.804, 5.329], [4.437, 2.482, 10.641], [4.152, 6.838, 7.827], [7.251, 0.693, 5.213], [7.95, 5.629, 9.078], [0.529, 8.757, 7.448], [7.151, 10.298, 11.266], [0.458, 9.596, 8.82], [3.5, 6.407, 6.4], [3.812, 5.62, 11.69], [6.832, 5.11, 6.69], [0.654, 3.058, 7.872], [5.507, 4.121, 6.559], [6.943, 10.317, 9.673], [9.52, 8.382, 11.133], [6.937, 5.7, 11.527], [6.113, 8.684, 7.833], [1.021, 2.514, 10.407], [5.119, 3.652, 9.692], [8.278, 5.527, 10.67], [4.323, 5.068, 5.944], [0.414, 8.593, 11.958], [1.683, 9.5, 11.474], [6.747, 3.084, 20.042], [5.189, 3.599, 8.067], [0.191, 2.079, 9.109], [5.562, 2.706, 5.687], [4.62, 4.354, 12.531], [8.28, 10.356, 7.417], [8.397, 2.802, 18.098], [6.818, 10.139, 8.1], [4.544, 0.043, 5.297], [1.234, 2.111, 11.965], [7.75, 3.459, 14.932], [1.223, 7.85, 15.146], [9.68, 9.036, 9.643], [5.759, 1.071, 5.85], [3.595, 9.379, 7.448], [4.739, 6.985, 11.876], [5.759, 9.607, 11.861], [9.48, 6.137, 7.07], [2.573, 2.86, 12.452], [8.721, 3.647, 7.421], [3.735, 7.748, 5.438], [1.414, 0.504, 11.984], [0.486, 8.895, 5.814], [9.112, 2.001, 9.542], [9.246, 6.783, 11.05], [1.92, 6.02, 6.618], [4.563, 8.34, 8.252], [6.69, 3.34, 10.022], [1.916, 9.595, 5.369], [4.222, 4.996, 10.189], [0.292, 7.362, 5.244], [4.57, 8.566, 11.423], [4.151, 2.725, 12.235], [8.717, 0.44, 5.945], [3.476, 9.358, 5.819], [0.119, 4.393, 5.662], [10.071, 3.192, 6.656], [8.045, 2.653, 10.604], [9.642, 1.796, 5.944], [0.574, 0.648, 8.444], [1.712, 9.36, 9.849], [3.149, 9.076, 12.031], [8.72, 2.168, 14.841], [8.234, 5.179, 7.558], [8.306, 9.266, 11.767], [5.866, 0.78, 7.446], [6.699, 5.889, 22.26], [0.319, 2.924, 16.41], [4.95, 7.003, 21.969], [3.191, 6.779, 18.372], [6.698, 4.516, 23.732], [5.01, 4.186, 19.704], [1.452, 3.226, 23.36], [1.388, 7.87, 17.956], [3.201, 4.516, 23.731], [6.796, 0.359, 20.195], [8.45, 8.476, 23.356], [3.438, 1.561, 18.162], [1.453, 9.731, 21.773], [6.618, 7.182, 16.564], [8.471, 4.18, 19.656], [2.514, 10.153, 17.77], [3.199, 5.889, 22.258], [3.2, 9.766, 23.732], [10.2, 0.643, 22.256], [10.2, 4.519, 23.733], [3.2, 2.076, 23.787], [6.7, 7.325, 23.785], [10.053, 1.59, 18.046], [1.452, 4.48, 21.776], [10.152, 6.83, 18.604], [8.517, 8.027, 18.186], [3.359, 2.992, 19.827], [3.799, 7.558, 14.57], [10.268, 0.335, 19.879], [8.448, 4.481, 21.777], [8.45, 3.225, 23.36], [2.505, 5.955, 12.556], [10.2, 2.077, 23.784], [3.199, 7.325, 23.782], [4.95, 1.754, 21.97], [10.2, 7.328, 23.784], [8.321, 0.306, 18.111], [2.849, 5.938, 16.397], [1.198, 4.793, 14.802], [8.448, 9.73, 21.772], [0.145, 10.489, 16.764], [6.656, 3.343, 16.082], [1.481, 2.065, 18.571], [5.038, 5.38, 17.977], [8.45, 7.005, 21.968], [10.115, 5.628, 20.187], [6.725, 8.363, 19.796], [4.876, 4.129, 16.383], [10.134, 3.049, 19.842], [6.61, 5.696, 20.05], [6.777, 1.589, 18.588], [6.7, 0.64, 22.259], [5.483, 9.597, 15.055], [3.192, 5.54, 19.979], [10.199, 9.769, 23.726], [1.451, 8.476, 23.356], [4.95, 9.727, 21.775], [1.452, 1.757, 21.969], [8.543, 9.531, 19.642], [1.482, 3.818, 19.77], [4.951, 4.478, 21.774], [6.701, 2.075, 23.786], [6.701, 9.766, 23.731], [4.95, 8.473, 23.358], [5.179, 2.841, 18.127], [8.45, 1.756, 21.968], [3.2, 0.64, 22.26], [1.546, 9.508, 19.567], [1.45, 7.005, 21.967], [4.859, 9.413, 19.674], [10.199, 5.891, 22.26], [4.951, 3.224, 23.358], [3.214, 0.327, 20.103], [1.079, 5.147, 18.19], [6.242, 5.405, 13.183], [10.296, 8.332, 19.926], [3.018, 3.384, 16.915], [8.849, 4.029, 11.07], [1.578, 4.373, 16.542], [2.247, 6.551, 14.554], [0.12, 2.619, 12.984], [4.359, 1.608, 16.068], [10.212, 3.289, 14.654], [6.756, 7.181, 13.734], [4.885, 7.853, 18.26], [5.143, 0.294, 18.269], [2.555, 10.368, 15.024], [6.832, 6.961, 18.442], [4.256, 0.507, 14.741], [5.613, 7.711, 15.054], [8.389, 5.624, 18.21], [7.021, 3.844, 13.522], [8.949, 4.591, 14.993], [1.515, 9.505, 16.26], [4.697, 1.632, 13.263], [5.255, 5.439, 14.906], [3.091, 8.249, 19.904]]}, "structure_after_r2SCAN": {"cell_angstrom": [10.5, 10.5, 29.0], "elements": "O O Si O O O O O O Si Si Si Si O O Si O Si O O O Si Si O O Si O O Si O O O O Si O Si Si O O Si O O O O O O O O Si O O O Si O O O O Si Si Si Si O Si Si O O O O O Si O O Hf O O Hf O Hf Hf O O O Hf Hf O O Hf O Hf O Hf O O O Hf O Hf O O O O O Hf O O O O O O O O O O O O O O O O Hf O O Hf Hf O O O Hf O O Hf Hf O O O Hf O O Hf Hf O Hf Hf Hf O O Ti O O O Ti Ti O O Ti O O O O Nb Ti Nb O O O Ti O O O", "tags": "1100100101001000111011101110101010011110011010010110010101100001001110102121212121212111222222121111122122221112111121111112112222112222122121221111111111111111111111111", "positions_angstrom": [[7.636, 1.402, 11.558], [4.455, 8.604, 9.814], [0.344, 5.976, 6.14], [9.718, 9.804, 5.329], [4.695, 2.44, 10.682], [4.152, 6.838, 7.827], [7.251, 0.693, 5.213], [7.975, 5.666, 9.067], [0.529, 8.757, 7.448], [7.178, 10.338, 11.256], [0.458, 9.596, 8.82], [3.5, 6.407, 6.4], [4.198, 5.613, 11.752], [6.832, 5.11, 6.69], [0.654, 3.058, 7.872], [5.507, 4.121, 6.559], [6.963, 10.336, 9.668], [9.529, 8.406, 11.142], [7.001, 5.555, 11.497], [6.113, 8.684, 7.833], [1.254, 2.5, 10.354], [5.284, 3.616, 9.684], [8.351, 5.526, 10.639], [4.323, 5.068, 5.944], [0.424, 8.628, 11.965], [1.722, 9.486, 11.468], [7.428, 2.911, 20.027], [5.189, 3.599, 8.067], [0.306, 2.081, 9.124], [5.562, 2.706, 5.687], [4.959, 4.303, 12.608], [8.28, 10.356, 7.417], [9.049, 2.68, 18.059], [6.818, 10.139, 8.1], [4.544, 0.043, 5.297], [1.486, 2.117, 11.914], [8.261, 3.19, 14.895], [1.794, 7.682, 15.208], [9.683, 9.042, 9.647], [5.759, 1.071, 5.85], [3.595, 9.379, 7.448], [4.969, 7.061, 11.806], [5.76, 9.7, 11.858], [9.48, 6.137, 7.07], [2.863, 2.759, 12.453], [8.721, 3.647, 7.421], [3.735, 7.748, 5.438], [1.514, 0.502, 11.988], [0.486, 8.895, 5.814], [9.259, 1.966, 9.608], [9.261, 6.806, 11.063], [1.92, 6.02, 6.618], [4.563, 8.34, 8.252], [6.87, 3.303, 9.879], [1.916, 9.595, 5.369], [4.454, 4.959, 10.254], [0.292, 7.362, 5.244], [4.621, 8.603, 11.403], [4.449, 2.69, 12.28], [8.717, 0.44, 5.945], [3.476, 9.358, 5.819], [0.119, 4.393, 5.662], [10.071, 3.192, 6.656], [8.173, 2.656, 10.592], [9.642, 1.796, 5.944], [0.574, 0.648, 8.444], [1.717, 9.355, 9.846], [3.171, 9.002, 12.024], [9.322, 1.982, 14.872], [8.234, 5.179, 7.558], [8.308, 9.285, 11.766], [5.866, 0.78, 7.446], [7.413, 5.706, 22.249], [0.904, 2.794, 16.413], [5.664, 6.819, 21.958], [3.889, 6.602, 18.387], [7.411, 4.333, 23.721], [5.688, 4.006, 19.705], [2.165, 3.042, 23.349], [2.085, 7.687, 17.947], [3.914, 4.333, 23.72], [7.526, 0.195, 20.184], [9.164, 8.292, 23.344], [4.111, 1.35, 18.145], [2.166, 9.547, 21.762], [7.284, 7.075, 16.541], [9.145, 4.025, 19.63], [3.202, 9.951, 17.763], [3.912, 5.706, 22.246], [3.913, 9.583, 23.721], [10.914, 0.459, 22.245], [10.914, 4.335, 23.721], [3.914, 1.892, 23.775], [7.414, 7.142, 23.774], [10.717, 1.456, 18.022], [2.165, 4.297, 21.765], [10.857, 6.672, 18.604], [9.231, 7.885, 18.17], [4.035, 2.82, 19.823], [4.422, 7.375, 14.628], [10.976, 0.16, 19.877], [9.162, 4.297, 21.766], [9.164, 3.042, 23.348], [2.917, 5.89, 12.687], [10.914, 1.894, 23.773], [3.913, 7.142, 23.771], [5.664, 1.571, 21.958], [10.914, 7.145, 23.772], [9.015, 0.165, 18.108], [3.54, 5.691, 16.396], [1.712, 4.691, 14.879], [9.162, 9.547, 21.761], [0.825, 10.335, 16.787], [7.161, 3.053, 16.031], [2.16, 1.901, 18.537], [5.696, 5.22, 17.994], [9.163, 6.822, 21.957], [10.818, 5.441, 20.168], [7.433, 8.197, 19.778], [5.464, 3.995, 16.426], [10.801, 2.864, 19.811], [7.325, 5.522, 20.022], [7.454, 1.435, 18.57], [7.413, 0.456, 22.248], [6.137, 9.432, 14.885], [3.907, 5.374, 19.994], [10.913, 9.585, 23.714], [2.165, 8.292, 23.345], [5.663, 9.544, 21.764], [2.165, 1.574, 21.958], [9.245, 9.381, 19.63], [2.158, 3.623, 19.776], [5.665, 4.295, 21.763], [7.414, 1.892, 23.774], [7.414, 9.583, 23.72], [5.664, 8.29, 23.347], [5.82, 2.672, 18.114], [9.163, 1.573, 21.957], [3.913, 0.456, 22.249], [2.237, 9.336, 19.567], [2.163, 6.822, 21.956], [5.553, 9.223, 19.674], [10.913, 5.707, 22.249], [5.665, 3.041, 23.347], [3.899, 0.144, 20.092], [1.809, 4.963, 18.206], [6.724, 5.135, 13.251], [10.997, 8.151, 19.93], [3.67, 3.116, 16.775], [8.984, 4.048, 11.006], [2.223, 4.164, 16.553], [2.829, 6.405, 14.6], [0.412, 2.765, 12.906], [4.969, 1.201, 16.143], [10.724, 3.248, 14.669], [7.314, 6.941, 13.662], [5.574, 7.686, 18.266], [5.843, 0.114, 18.306], [3.162, 10.135, 14.98], [7.551, 6.82, 18.406], [4.831, 0.314, 14.692], [6.258, 7.569, 15.005], [9.094, 5.48, 18.184], [7.522, 3.558, 13.474], [9.37, 4.425, 14.982], [2.161, 9.316, 16.279], [5.047, 1.651, 13.332], [5.895, 5.279, 14.949], [3.776, 8.067, 19.899]]}, "run_times": ["melt and quench of 2 cells with the learned potential PET-MAD, 64 runs (169 atoms): 2,472 to 5,498 s each on 4 vCPUs (AMD EPYC, Intel Xeon).", "r²SCAN relaxation, 127 runs (169 atoms): 113 to 826 s each on 16 vCPUs (AMD EPYC, Intel Xeon).", "HSE06 single point, 4 runs (169 atoms): 507 to 950 s each on 16 vCPUs (AMD EPYC, Intel Xeon)."]}